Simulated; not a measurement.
{"material": "amorphous SiO₂/largely crystalline HfO₂ with an oxide layer of 50% Bi and 50% Sc, at 3.6×10¹⁴ cations/cm²", "family": "thinner and thicker dipole layers between amorphous silica and largely crystalline hafnia", "design": {"dopant": "Sc", "codopant": "Bi", "share": 50, "cations": 4}, "added_cations_1e14_per_cm2": {"Bi": 1.81, "Sc": 1.81}, "method": "Learned potentials made this structure. NEP89 quenched the two films, and PET-MAD relaxed them, and then, with every mass set to 25 u, melted the middle of the stack at 5000 K, held it at 3200 K for 4.5 ps, cooled it to 1400 K in 9 ps and then to 100 K, and relaxed it. r²SCAN at 500 eV (PAW, Γ point, dipole correction) then relaxed it for up to 12 steps, towards 0.12 eV/Å. Atoms tagged 0 stayed where the potentials put them, and those tagged 2 moved as one body. The undoped stacks' and crystalline oxides' values were calculated beforehand in the DFT code, with the same PAW files. A threshold shift is the vacuum step of a blank, which is the same stack with a layer of HfO₂, less this stack's. The blank's layer has as many cations as this one. What HSE06 adds to the blank is taken from a blank with eight. No cell was tested for whether bonds still join the silica to the hafnia.", "check_against_measurements": "At this dose the method failed its check. With La, Al and Y, mean shifts from the blank were 0.165 V off, where predicting no shift gives 0.166, though the three came out in the measured order. From the stack with no layer, which wasn't the check's zero, they were 0.05 V off. The measured values were interpolated or scaled from other doses, and the other elements and quantities are unchecked at this one. No measured shift was compared for Bi. Measured with Sc alone, in other stacks: −0.05 V for a whole film of its oxide, with fixed charge taken out (Adachi et al., ECS Transactions 11(4), 157, 2007).", "limits": "There is no silicon channel, gate metal or fixed charge, and the layer was put at the interface by hand. The potentials have no explicit long-range electrostatics. PET-MAD's energies favour large dipoles more than r²SCAN's do, so it probably exaggerates differences between layers. The slab's free faces can set its gap. The melt's height is fixed by an assumed volume for each oxide, which the added thickness mostly repeats.", "note": "This is one small glass. Its step scatters from glass to glass by 0.6 to 1.2 V, depending on the layer, so only the mean of many is a prediction. A state's shares are as the DFT code divides it among the atoms, and another division would give other shares.", "zero_of_the_shifts": "The blank only adds HfO₂ to HfO₂, which should shift nothing, yet its vacuum step lies 0.21 ± 0.05 V from that of the stack with no layer, for an unknown cause. So the zero of these shifts is unsure by about that much, and those from the blank were mostly more negative than the measured ones.", "threshold_shift_of_all_cells_V": {"mean": -0.332, "standard_error": 0.062, "cells": 126, "mean_from_the_stack_with_no_layer": -0.119}, "r2SCAN": {"vacuum_step_hafnia_less_silica_eV": -1.954, "slab_gap_eV": 3.813, "highest_filled_state_shares": {"Si": 0.04, "O": 0.95, "Hf": 0.0, "Sc": 0.01, "Bi": 0.0}, "lowest_empty_state_shares": {"Si": 0.0, "O": 0.39, "Hf": 0.61, "Sc": 0.0, "Bi": 0.0}, "threshold_shift_V": 0.147, "largest_force_left_eV_per_angstrom": 0.052, "dopants": {"Bi": {"effective_coordination_number": 3.37, "oxygen_bond_angstrom": 2.149, "share_of_its_oxygens_on_Si": 0.38, "share_of_its_oxygens_on_Hf": 0.75}, "Sc": {"effective_coordination_number": 4.07, "oxygen_bond_angstrom": 2.046, "share_of_its_oxygens_on_Si": 0.7, "share_of_its_oxygens_on_Hf": 0.4}}, "Si_O_Si_bridges": 41, "oxygens_on_one_Si": 14, "O_O_bonds": 0}, "structure_from_the_learned_potentials": {"cell_angstrom": [10.5, 10.5, 28.0], "elements": "Si O O Si O O Si O O O O O O O O O O O Si Si O Si O O O O Si Si O O Si O O Si Si O Si O Si Si O O O O Si Si O O O O O O O Si Si O O O Si Si Si O O Si O O O Si O O O Si O Hf Hf O Hf O O O Hf O O Hf O O O O O O Hf Hf Hf O O O O Hf O Hf Hf O O Hf Hf O O Hf O Hf Hf O Hf O Hf O Hf O O O O O Hf O O Hf O O O Hf O O O O O O O O O O O Hf O Hf Sc O O O O Bi Bi O O Sc", "tags": "1101100101110010011011110110010001000101000001111001001000110110100010101112221221122122211212112222111212211222211211112211221211212112212211121111111111", "positions_angstrom": [[3.843, 8.155, 10.8], [3.409, 6.885, 9.815], [6.627, 9.704, 5.495], [7.147, 10.342, 11.73], [4.377, 5.549, 16.924], [6.718, 4.893, 7.689], [4.509, 2.993, 8.402], [5.886, 2.914, 9.243], [7.6, 8.615, 7.787], [6.855, 10.048, 10.144], [8.167, 3.592, 12.472], [2.993, 8.69, 12.039], [5.556, 5.339, 5.352], [1.045, 4.351, 6.013], [3.995, 9.638, 9.936], [8.348, 3.036, 8.353], [1.243, 9.675, 5.626], [7.524, 4.716, 10.239], [5.384, 5.862, 15.599], [0.204, 8.68, 6.403], [2.428, 9.402, 16.491], [5.031, 1.102, 13.618], [10.235, 2.347, 13.316], [9.195, 9.258, 9.91], [4.457, 6.346, 7.472], [3.827, 1.932, 12.914], [6.848, 2.02, 15.544], [7.862, 9.688, 6.572], [9.864, 2.401, 6.316], [1.864, 1.823, 10.644], [4.021, 10.445, 8.512], [7.293, 3.114, 5.904], [2.915, 6.08, 5.379], [0.615, 2.157, 9.684], [3.371, 5.82, 8.534], [4.822, 3.277, 6.823], [7.117, 3.914, 8.933], [0.004, 0.849, 8.923], [1.555, 5.878, 6.268], [7.122, 4.616, 11.806], [3.652, 4.265, 8.952], [3.831, 10.454, 5.392], [1.917, 5.953, 7.85], [3.85, 1.557, 8.601], [6.113, 4.17, 6.35], [9.163, 2.374, 12.091], [5.232, 7.63, 11.47], [7.256, 6.136, 12.4], [5.74, 0.226, 12.449], [1.891, 1.73, 6.244], [5.171, 9.845, 7.53], [9.92, 2.696, 10.697], [8.015, 0.734, 7.061], [0.844, 2.901, 6.749], [6.821, 7.492, 11.634], [9.223, 9.119, 5.894], [2.683, 10.059, 7.676], [0.941, 3.118, 8.362], [0.111, 9.793, 9.36], [7.742, 8.859, 9.388], [2.395, 0.167, 6.19], [5.607, 4.113, 11.932], [4.651, 0.14, 14.879], [8.362, 2.306, 6.882], [1.121, 9.644, 10.565], [4.749, 7.971, 5.473], [0.517, 7.113, 6.011], [4.431, 6.442, 5.858], [7.383, 7.467, 10.114], [0.293, 8.938, 8.01], [8.295, 0.958, 12.007], [5.069, 9.499, 5.931], [2.772, 1.795, 16.769], [6.337, 2.282, 18.601], [9.17, 0.246, 17.005], [3.682, 9.075, 20.828], [4.799, 7.327, 21.117], [6.164, 0.324, 22.59], [4.982, 7.328, 19.053], [3.68, 5.58, 20.829], [4.797, 0.326, 21.115], [8.169, 1.754, 18.0], [8.128, 9.401, 18.028], [7.462, 9.069, 22.218], [3.682, 2.078, 20.827], [10.419, 8.798, 16.931], [8.932, 5.573, 20.829], [6.208, 2.07, 20.631], [8.607, 0.32, 22.64], [0.057, 2.263, 16.751], [0.943, 1.9, 14.739], [2.214, 9.074, 22.222], [0.964, 5.649, 18.528], [3.358, 3.828, 22.641], [5.535, 2.253, 16.652], [2.156, 4.045, 17.882], [8.606, 3.818, 22.639], [4.796, 3.828, 21.115], [8.611, 7.322, 22.646], [7.459, 2.069, 22.216], [3.94, 0.113, 17.014], [7.402, 8.837, 12.434], [4.75, 4.549, 14.758], [2.211, 2.076, 22.217], [1.304, 8.952, 18.436], [0.915, 3.826, 22.591], [8.933, 9.069, 20.828], [8.856, 7.429, 17.235], [5.314, 7.221, 14.779], [10.051, 7.321, 21.12], [10.047, 3.821, 21.116], [0.962, 9.065, 20.638], [7.462, 5.57, 22.218], [7.412, 7.075, 18.568], [6.302, 8.847, 18.599], [3.363, 7.328, 22.648], [1.309, 1.976, 18.42], [7.436, 4.09, 18.545], [5.29, 0.38, 18.815], [1.83, 0.362, 13.735], [6.21, 9.068, 20.634], [6.17, 7.322, 22.591], [3.51, 3.682, 16.42], [10.355, 3.692, 18.996], [6.165, 3.824, 22.589], [2.211, 5.576, 22.221], [5.368, 9.128, 16.867], [0.958, 2.07, 20.633], [10.23, 7.353, 19.03], [8.998, 3.69, 17.358], [6.209, 5.571, 20.633], [2.161, 7.175, 18.267], [0.959, 5.57, 20.635], [6.134, 2.181, 14.111], [10.368, 0.207, 15.317], [3.357, 0.327, 22.64], [8.931, 2.069, 20.825], [10.448, 0.396, 18.752], [0.92, 7.321, 22.596], [0.916, 0.326, 22.591], [8.007, 8.162, 15.633], [5.942, 5.596, 18.419], [6.758, 5.68, 16.46], [10.047, 0.32, 21.116], [2.368, 0.122, 11.663], [2.261, 3.506, 14.884], [4.941, 3.774, 18.96], [7.453, 0.511, 15.716], [7.973, 3.149, 15.723], [3.778, 4.053, 12.842], [1.155, 9.1, 14.828], [2.518, 0.189, 18.652], [9.901, 5.572, 17.092], [6.317, 8.933, 15.072]]}, "structure_after_r2SCAN": {"cell_angstrom": [10.5, 10.5, 28.0], "elements": "Si O O Si O O Si O O O O O O O O O O O Si Si O Si O O O O Si Si O O Si O O Si Si O Si O Si Si O O O O Si Si O O O O O O O Si Si O O O Si Si Si O O Si O O O Si O O O Si O Hf Hf O Hf O O O Hf O O Hf O O O O O O Hf Hf Hf O O O O Hf O Hf Hf O O Hf Hf O O Hf O Hf Hf O Hf O Hf O Hf O O O O O Hf O O Hf O O O Hf O O O O O O O O O O O Hf O Hf Sc O O O O Bi Bi O O Sc", "tags": "1101100101110010011011110110010001000101000001111001001000110110100010101112221221122122211212112222111212211222211211112211221211212112212211121111111111", "positions_angstrom": [[3.827, 8.127, 10.784], [3.381, 6.864, 9.816], [6.627, 9.704, 5.495], [7.092, 10.31, 11.627], [4.344, 5.368, 16.629], [6.718, 4.893, 7.689], [4.509, 2.993, 8.402], [5.888, 2.909, 9.24], [7.6, 8.615, 7.787], [6.839, 9.994, 10.052], [8.087, 3.547, 12.432], [2.978, 8.632, 12.029], [5.556, 5.339, 5.352], [1.045, 4.351, 6.013], [3.968, 9.625, 9.93], [8.348, 3.036, 8.353], [1.243, 9.675, 5.626], [7.531, 4.728, 10.224], [5.341, 5.674, 15.292], [0.204, 8.68, 6.403], [2.362, 9.147, 16.149], [4.939, 1.004, 13.385], [10.178, 2.262, 13.212], [9.201, 9.259, 9.923], [4.457, 6.346, 7.472], [3.747, 1.835, 12.67], [6.817, 1.832, 15.237], [7.862, 9.688, 6.572], [9.864, 2.401, 6.316], [1.823, 1.851, 10.625], [4.021, 10.445, 8.512], [7.293, 3.114, 5.904], [2.915, 6.08, 5.379], [0.574, 2.162, 9.662], [3.371, 5.82, 8.534], [4.822, 3.277, 6.823], [7.117, 3.914, 8.933], [-0.018, 0.847, 8.904], [1.555, 5.878, 6.268], [7.067, 4.6, 11.77], [3.652, 4.265, 8.952], [3.831, 10.454, 5.392], [1.917, 5.953, 7.85], [3.85, 1.557, 8.601], [6.113, 4.17, 6.35], [9.088, 2.344, 12.02], [5.239, 7.607, 11.391], [7.242, 6.11, 12.385], [5.618, 0.139, 12.204], [1.891, 1.73, 6.244], [5.171, 9.845, 7.53], [9.855, 2.693, 10.642], [8.015, 0.734, 7.061], [0.844, 2.901, 6.749], [6.815, 7.45, 11.593], [9.223, 9.119, 5.894], [2.683, 10.059, 7.676], [0.941, 3.118, 8.362], [0.104, 9.797, 9.346], [7.773, 8.821, 9.37], [2.395, 0.167, 6.19], [5.533, 4.155, 11.814], [4.557, 0.033, 14.623], [8.362, 2.306, 6.882], [1.142, 9.633, 10.519], [4.749, 7.971, 5.473], [0.517, 7.113, 6.011], [4.431, 6.442, 5.858], [7.442, 7.432, 10.108], [0.293, 8.938, 8.01], [8.215, 0.931, 11.924], [5.069, 9.499, 5.931], [2.723, 1.582, 16.458], [6.296, 2.035, 18.272], [9.097, -0.02, 16.666], [3.62, 8.826, 20.489], [4.738, 7.078, 20.777], [6.103, 0.075, 22.25], [4.932, 7.09, 18.716], [3.619, 5.332, 20.489], [4.736, 0.077, 20.775], [8.119, 1.507, 17.663], [8.074, 9.142, 17.705], [7.401, 8.82, 21.878], [3.62, 1.829, 20.487], [10.356, 8.547, 16.577], [8.871, 5.324, 20.489], [6.147, 1.821, 20.291], [8.545, 0.071, 22.3], [0.023, 2.061, 16.47], [0.935, 1.744, 14.559], [2.153, 8.825, 21.882], [0.908, 5.408, 18.198], [3.296, 3.579, 22.301], [5.523, 2.088, 16.34], [2.117, 3.814, 17.608], [8.545, 3.569, 22.299], [4.735, 3.58, 20.775], [8.55, 7.073, 22.306], [7.398, 1.82, 21.876], [3.861, -0.141, 16.68], [7.339, 8.824, 12.404], [4.67, 4.368, 14.484], [2.15, 1.827, 21.877], [1.227, 8.704, 18.088], [0.854, 3.578, 22.251], [8.872, 8.82, 20.488], [8.799, 7.176, 16.898], [5.281, 7.035, 14.478], [9.989, 7.072, 20.781], [9.985, 3.572, 20.776], [0.901, 8.816, 20.298], [7.4, 5.322, 21.878], [7.356, 6.838, 18.234], [6.237, 8.61, 18.256], [3.302, 7.08, 22.308], [1.265, 1.728, 18.116], [7.384, 3.841, 18.223], [5.22, 0.141, 18.487], [1.827, 0.23, 13.542], [6.149, 8.819, 20.294], [6.108, 7.073, 22.251], [3.506, 3.478, 16.167], [10.294, 3.462, 18.68], [6.104, 3.576, 22.249], [2.15, 5.328, 21.881], [5.331, 8.925, 16.522], [0.897, 1.821, 20.293], [10.161, 7.113, 18.69], [8.951, 3.461, 17.047], [6.148, 5.323, 20.293], [2.095, 6.935, 17.94], [0.898, 5.321, 20.295], [6.075, 2.054, 13.831], [10.33, 0.005, 15.022], [3.296, 0.079, 22.3], [8.87, 1.82, 20.485], [10.385, 0.145, 18.406], [0.859, 7.072, 22.256], [0.854, 0.077, 22.251], [7.977, 7.973, 15.309], [5.904, 5.36, 18.093], [6.726, 5.455, 16.128], [9.986, 0.072, 20.776], [2.433, 0.125, 11.54], [2.232, 3.372, 14.637], [4.882, 3.526, 18.615], [7.388, 0.304, 15.369], [7.981, 2.917, 15.398], [3.642, 3.967, 12.599], [1.105, 8.913, 14.447], [2.446, -0.06, 18.325], [9.857, 5.326, 16.762], [6.315, 8.75, 14.729]]}, "run_times": ["melt and quench of 2 cells with the learned potential PET-MAD, 64 runs (154 atoms): 2,175 to 4,203 s each on 4 vCPUs (AMD EPYC, Intel Xeon).", "r²SCAN relaxation, 128 runs (154 atoms): 75 to 1,168 s each on 16 vCPUs (AMD EPYC, Intel Xeon).", "HSE06 single point, 4 runs (154 atoms): 345 to 671 s each on 16 vCPUs (AMD EPYC, Intel Xeon)."]}